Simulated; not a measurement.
{"material": "CaHfO₃/PbTiO₃ on SrTiO₃(001)", "family": "junctions of perovskite oxides", "design": {"substrate": "SrTiO3", "face": "001", "first": "CaHfO3", "second": "PbTiO3"}, "junction": "CaHfO₃/PbTiO₃ on SrTiO₃(001)", "structure": "perovskite", "substrate": "SrTiO₃", "face": "(001)", "method": {"program": "dft", "version": "0.2.0 for most permittivities and relaxations of superlattices", "settings": "PAW at 520 eV. Each layer is relaxed in r²SCAN as a strained bulk crystal. Its band edges are those of a dielectric-dependent hybrid, which is PBE0 with its share of exact exchange set once to the inverse of the layer's electronic permittivity in r²SCAN. r²SCAN adds the shifts from a finer k-mesh and from spin–orbit coupling. The potentials at the atoms of an r²SCAN superlattice line up the two layers, whose middles are held while the interfaces relax, and the barriers are the mean of its two interfaces'."}, "check_against_measurements": {"summary": "The barrier for holes was compared with five measured junctions (Schafranek et al., 2011; Treske et al., 2015; Baniecki et al., 2017; Kim et al., 2019; Hoffmann et al., 2026), which are too few for a verdict. Two of the five are photoemission values that their authors think 0.3 and 0.4 eV too small, and two more junctions were left out since laboratories disagree. Its mean error was 0.58 eV in a value, more than the measured values' mean size of 0.34 eV, and 0.43 eV in a change between two junctions, which beats predicting no change (0.73 eV) only through one of the five. Two barriers calculated as 1.1 eV were measured as 0.16 and 0.30 eV, and one calculated as −0.54 eV as 0.15 eV. HSE06, which hadn't been chosen beforehand, did better on the same five, with 0.37 eV in a value and 0.16 eV in a change. The barrier for electrons did worse than predicting no change, with a mean error of 1.2 eV on six junctions, whose values were derived from valence offsets and gaps, or from tunnelling fits that their authors call underestimates (Kim et al., 2017 and 2019; Cho et al., 2021). Alloys and the gaps are unchecked.", "properties": {"barrier for holes": {"bar": "missed, with too few cases, an error in a change of 0.43 eV, against a bar of 0.35 and 0.73 for predicting no change, and an error in a value of 0.58 eV, against a bar of 0.17", "least_change_taken_as_resolved": "0.75 eV"}}, "failed": {"barrier for electrons": "an error in a change of 0.83 eV, against a bar of 0.13 and 0.27 for predicting no change"}}, "warnings": "An alloy is one small ordered cell, the interfaces are undoped, and the atoms don't vibrate. Whether a layer could be grown, or would relax its strain, separate or take another structure, is untested. Each bulk layer keeps a centre of inversion, so a ferroelectric is calculated unpolarised. The superlattice's free planes can polarise. In five junctions with a titanate, barring their moves in the plane changed the r²SCAN line-up by up to 0.05 eV. Relaxed in the DFT code's r²SCAN, eleven alloys' lattice constants lay from 0.1% below to 0.8% above the interpolated ones, so an alloy's strains can be out by that much. Two B cations in equal amounts are in rock-salt order, whose gap may be far from a random alloy's. The layers share an AO plane at one interface and a BO₂ plane at the other, and the barriers are the mean of the two. Those planes leave no charge even where the cations' valences differ, so any electron gas is left out.", "definitions": "The barrier for electrons is the second layer's conduction edge less the first's, and that for holes is the first's valence edge less the second's. Of the four methods, the last is the result, and the only one that the check against measurements speaks of. The substrate only sets the lattice in the plane. Strain is positive under tension, against a lattice that in an alloy is interpolated linearly between calculated ones.", "barriers_from_the_first_layer_into_the_second_eV": {"r²SCAN": {"electrons": -2.504, "holes": -0.615}, "HSE06": {"electrons": -2.471, "holes": -0.974}, "dielectric-dependent hybrid": {"electrons": -2.864, "holes": -1.455}, "that hybrid with spin–orbit coupling": {"electrons": -2.877, "holes": -1.426}}, "calculated_alignment": "straddling (type I)", "layers": [{"material": "CaHfO₃", "is_an_ordered_model_of_an_alloy": false, "strains_along_the_cell_vectors_in_the_plane_percent": [-2.07, -2.07], "principal_strains_in_the_plane_percent": [-2.07, -2.07], "strain_along_the_growth_percent": 1.29, "mean_bonds_A": {"Hf–O": 2.067}, "mean_B_O_B_angles_degrees": {"in the plane": 144.8, "across the plane": 147.7}, "electronic_permittivity_r2scan": 4.1, "share_of_exact_exchange": 0.244, "orbitals_of_the_edges_r2scan": {"valence": {"O 2p": 0.979, "Hf 5p": 0.008, "Hf 4f": 0.01}, "conduction": {"O 2p": 0.039, "Hf 5d": 0.961}}, "gap_eV": {"r²SCAN": 4.928, "HSE06": 6.066, "dielectric-dependent hybrid": 6.76, "that hybrid with spin–orbit coupling": 6.712}, "structure_before_relaxing_A": {"symbols": ["O", "O", "O", "O", "O", "O", "O", "O", "O", "O", "O", "O", "Hf", "Hf", "Hf", "Hf", "Ca", "Ca", "Ca", "Ca"], "cell": [[5.524, 0.0, 0.0], [0.0, 5.524, 0.0], [0.0, 0.0, 8.077948]], "positions": [[1.2429, 1.5191, -0.201963], [4.0049, 1.2429, 0.201963], [1.5191, 4.2811, -0.201963], [4.2811, 4.0049, 0.201963], [0.27618, 0.0, 2.019487], [2.48582, 2.762, 2.019487], [1.2429, 1.5191, 4.240937], [4.0049, 1.2429, 3.837011], [1.5191, 4.2811, 4.240937], [4.2811, 4.0049, 3.837011], [-0.27618, 0.0, 6.058461], [3.03818, 2.762, 6.058461], [0.0, 0.0, 0.0], [2.762, 2.762, 0.0], [0.0, 0.0, 4.038974], [2.762, 2.762, 4.038974], [2.762, 0.0, 2.019487], [0.0, 2.762, 2.019487], [2.762, 0.0, 6.058461], [0.0, 2.762, 6.058461]]}, "structure_after_relaxing_A": {"symbols": ["O", "O", "O", "O", "O", "O", "O", "O", "O", "O", "O", "O", "Hf", "Hf", "Hf", "Hf", "Ca", "Ca", "Ca", "Ca"], "cell": [[5.524, 0.0, 0.0], [0.0, 5.524, 0.0], [0.0, 0.0, 8.079605]], "positions": [[1.069618, 1.689162, 7.64146], [3.831618, 1.072838, 0.438145], [1.692382, 4.451162, 7.64146], [4.454382, 3.834838, 0.438145], [0.550445, 0.196081, 2.019901], [2.211555, 2.958081, 2.019901], [1.069618, 1.689162, 4.477948], [3.831618, 1.072838, 3.601658], [1.692382, 4.451162, 4.477948], [4.454382, 3.834838, 3.601658], [4.973555, -0.196081, 6.059704], [3.312445, 2.565919, 6.059704], [-0.0, -0.0, -0.0], [2.762, 2.762, -0.0], [0.0, -0.0, 4.039803], [2.762, 2.762, 4.039803], [2.818303, -0.25566, 2.019901], [-0.056303, 2.50634, 2.019901], [2.705697, 0.25566, 6.059704], [0.056303, 3.01766, 6.059704]]}}, {"material": "PbTiO₃", "is_an_ordered_model_of_an_alloy": false, "strains_along_the_cell_vectors_in_the_plane_percent": [-0.72, -0.72], "principal_strains_in_the_plane_percent": [-0.72, -0.72], "strain_along_the_growth_percent": 0.75, "mean_bonds_A": {"Ti–O": 1.966}, "mean_B_O_B_angles_degrees": {"in the plane": 171.3, "across the plane": 179.8}, "electronic_permittivity_r2scan": 7.59, "share_of_exact_exchange": 0.132, "orbitals_of_the_edges_r2scan": {"valence": {"O 2p": 0.729, "Pb 6s": 0.269}, "conduction": {"Ti 3d": 0.999}}, "gap_eV": {"r²SCAN": 1.809, "HSE06": 2.621, "dielectric-dependent hybrid": 2.442, "that hybrid with spin–orbit coupling": 2.41}, "structure_before_relaxing_A": {"symbols": ["O", "O", "O", "O", "O", "O", "O", "O", "O", "O", "O", "O", "Ti", "Ti", "Ti", "Ti", "Pb", "Pb", "Pb", "Pb"], "cell": [[5.524, 0.0, 0.0], [0.0, 5.524, 0.0], [0.0, 0.0, 7.903139]], "positions": [[1.2429, 1.5191, -0.197571], [4.0049, 1.2429, 0.197571], [1.5191, 4.2811, -0.197571], [4.2811, 4.0049, 0.197571], [0.276211, 0.0, 1.975785], [2.485789, 2.762, 1.975785], [1.5191, 1.2429, 4.14914], [4.2811, 1.5191, 3.753999], [1.2429, 4.0049, 4.14914], [4.0049, 4.2811, 3.753999], [-0.276211, 0.0, 5.927354], [3.038211, 2.762, 5.927354], [0.0, 0.0, 0.0], [2.762, 2.762, 0.0], [0.0, 0.0, 3.951569], [2.762, 2.762, 3.951569], [2.762, 0.0, 1.975785], [0.0, 2.762, 1.975785], [2.762, 0.0, 5.927354], [0.0, 2.762, 5.927354]]}, "structure_after_relaxing_A": {"symbols": ["O", "O", "O", "O", "O", "O", "O", "O", "O", "O", "O", "O", "Ti", "Ti", "Ti", "Ti", "Pb", "Pb", "Pb", "Pb"], "cell": [[5.524, 0.0, 0.0], [0.0, 5.524, 0.0], [0.0, -0.000672, 7.927784]], "positions": [[1.275947, 1.485381, 7.925175], [4.037947, 1.275946, 0.002609], [1.486053, 4.247381, 7.925175], [4.248053, 4.037946, 0.002609], [0.004009, -0.000168, 1.981946], [2.757991, 2.761832, 1.981946], [1.486053, 1.27561, 3.966501], [4.248053, 1.485717, 3.961283], [1.275947, 4.03761, 3.966501], [4.037947, 4.247717, 3.961283], [5.519991, -0.000504, 5.945838], [2.766009, 2.761496, 5.945838], [-0.0, -0.0, -0.0], [2.762, 2.762, -0.0], [0.0, -0.000336, 3.963892], [2.762, 2.761664, 3.963892], [2.761705, -0.000168, 1.981946], [0.000295, 2.761832, 1.981946], [2.762295, -0.000504, 5.945838], [-0.000295, 2.761496, 5.945838]]}}], "superlattice": {"thicknesses_A": {"CaHfO₃": 22.2, "PbTiO₃": 25.8}, "atoms_held": [1, 3, 6, 8, 11, 14, 17, 20, 23, 26, 29, 31, 34, 36, 39, 42, 45, 48, 51, 53, 56, 59, 63, 66, 70, 73, 76, 79, 82, 85, 89, 92, 95, 98, 102, 105, 108, 111, 115, 118], "structure_before_relaxing_A": {"symbols": ["O", "O", "O", "O", "O", "O", "O", "O", "O", "O", "O", "O", "O", "O", "O", "O", "O", "O", "O", "O", "O", "O", "O", "O", "O", "O", "O", "O", "O", "O", "O", "O", "O", "Hf", "Hf", "Hf", "Hf", "Hf", "Hf", "Hf", "Hf", "Hf", "Hf", "Hf", "Ca", "Ca", "Ca", "Ca", "Ca", "Ca", "Ca", "Ca", "Ca", "Ca", "Ca", "O", "O", "O", "O", "O", "O", "O", "O", "O", "O", "O", "O", "O", "O", "O", "O", "O", "O", "O", "O", "O", "O", "O", "O", "O", "O", "O", "O", "O", "O", "O", "O", "O", "O", "O", "O", "O", "O", "O", "Ti", "Ti", "Ti", "Ti", "Ti", "Ti", "Ti", "Ti", "Ti", "Ti", "Ti", "Ti", "Ti", "Pb", "Pb", "Pb", "Pb", "Pb", "Pb", "Pb", "Pb", "Pb", "Pb", "Pb", "Pb", "Pb"], "cell": [[5.524, 0.0, 0.0], [0.0, 5.524, 0.0], [0.0, -0.002184, 47.984212]], "positions": [[1.069618, 1.686978, 47.546067], [1.069618, 1.689162, 7.64146], [1.069618, 1.689162, 15.721065], [3.831618, 1.072838, 8.51775], [3.831618, 1.072838, 16.597355], [1.692382, 4.448978, 47.546067], [1.692382, 4.451162, 7.64146], [1.692382, 4.451162, 15.721065], [4.454382, 3.834838, 8.51775], [4.454382, 3.834838, 16.597355], [0.550445, 0.196081, 2.019901], [0.550445, 0.196081, 10.099506], [0.550445, 0.196081, 18.179111], [2.211555, 2.958081, 2.019901], [2.211555, 2.958081, 10.099506], [2.211555, 2.958081, 18.179111], [1.069618, 1.689162, 4.477948], [1.069618, 1.689162, 12.557553], [1.069618, 1.689162, 20.637158], [3.831618, 1.072838, 3.601658], [3.831618, 1.072838, 11.681263], [3.831618, 1.072838, 19.760868], [1.692382, 4.451162, 4.477948], [1.692382, 4.451162, 12.557553], [1.692382, 4.451162, 20.637158], [4.454382, 3.834838, 3.601658], [4.454382, 3.834838, 11.681263], [4.454382, 3.834838, 19.760868], [4.973555, 5.327919, 6.059704], [4.973555, 5.327919, 14.139309], [3.312445, 2.565919, 6.059704], [3.312445, 2.565919, 14.139309], [3.312445, 2.565919, 22.218914], [0.0, 0.0, -0.0], [0.0, 0.0, 8.079605], [0.0, 0.0, 16.15921], [2.762, 2.762, 8.079605], [2.762, 2.762, 16.15921], [0.0, 0.0, 4.039803], [0.0, 0.0, 12.119408], [0.0, 0.0, 20.199013], [2.762, 2.762, 4.039803], [2.762, 2.762, 12.119408], [2.762, 2.762, 20.199013], [2.818303, 5.26834, 2.019901], [2.818303, 5.26834, 10.099506], [2.818303, 5.26834, 18.179111], [5.467697, 2.50634, 2.019901], [5.467697, 2.50634, 10.099506], [5.467697, 2.50634, 18.179111], [2.705697, 0.25566, 6.059704], [2.705697, 0.25566, 14.139309], [0.056303, 3.01766, 6.059704], [0.056303, 3.01766, 14.139309], [0.056303, 3.01766, 22.218914], [1.275947, 1.485885, 24.198251], [1.275947, 1.485213, 32.126035], [1.275947, 1.484541, 40.053819], [4.037947, 1.275778, 24.203469], [4.037947, 1.275106, 32.131253], [4.037947, 1.274434, 40.059037], [4.037947, 1.275946, 0.002609], [1.486053, 4.247885, 24.198251], [1.486053, 4.247213, 32.126035], [1.486053, 4.246541, 40.053819], [4.248053, 4.037778, 24.203469], [4.248053, 4.037106, 32.131253], [4.248053, 4.036434, 40.059037], [4.248053, 4.037946, 0.002609], [0.004009, -0.000336, 26.182806], [0.004009, -0.001008, 34.11059], [0.004009, -0.00168, 42.038374], [2.757991, 2.761664, 26.182806], [2.757991, 2.760992, 34.11059], [2.757991, 2.76032, 42.038374], [1.486053, 1.275442, 28.167361], [1.486053, 1.27477, 36.095145], [1.486053, 1.274098, 44.022929], [4.248053, 1.485549, 28.162143], [4.248053, 1.484877, 36.089927], [4.248053, 1.484205, 44.017711], [1.275947, 4.037442, 28.167361], [1.275947, 4.03677, 36.095145], [1.275947, 4.036098, 44.022929], [4.037947, 4.247549, 28.162143], [4.037947, 4.246877, 36.089927], [4.037947, 4.246205, 44.017711], [5.519991, 0.0, 22.218914], [5.519991, -0.000672, 30.146698], [5.519991, -0.001344, 38.074482], [5.519991, -0.002016, 46.002266], [2.766009, 2.761328, 30.146698], [2.766009, 2.760656, 38.074482], [2.766009, 2.759984, 46.002266], [0.0, -0.000168, 24.20086], [0.0, -0.00084, 32.128644], [0.0, -0.001512, 40.056428], [2.762, 2.761832, 24.20086], [2.762, 2.76116, 32.128644], [2.762, 2.760488, 40.056428], [2.762, 2.762, 0.0], [0.0, -0.000504, 28.164752], [0.0, -0.001176, 36.092536], [0.0, -0.001848, 44.02032], [2.762, 2.761496, 28.164752], [2.762, 2.760824, 36.092536], [2.762, 2.760152, 44.02032], [2.761705, -0.000336, 26.182806], [2.761705, -0.001008, 34.11059], [2.761705, -0.00168, 42.038374], [0.000295, 2.761664, 26.182806], [0.000295, 2.760992, 34.11059], [0.000295, 2.76032, 42.038374], [2.762295, 0.0, 22.218914], [2.762295, -0.000672, 30.146698], [2.762295, -0.001344, 38.074482], [2.762295, -0.002016, 46.002266], [5.523705, 2.761328, 30.146698], [5.523705, 2.760656, 38.074482], [5.523705, 2.759984, 46.002266]]}, "structure_after_relaxing_A": {"symbols": ["O", "O", "O", "O", "O", "O", "O", "O", "O", "O", "O", "O", "O", "O", "O", "O", "O", "O", "O", "O", "O", "O", "O", "O", "O", "O", "O", "O", "O", "O", "O", "O", "O", "Hf", "Hf", "Hf", "Hf", "Hf", "Hf", "Hf", "Hf", "Hf", "Hf", "Hf", "Ca", "Ca", "Ca", "Ca", "Ca", "Ca", "Ca", "Ca", "Ca", "Ca", "Ca", "O", "O", "O", "O", "O", "O", "O", "O", "O", "O", "O", "O", "O", "O", "O", "O", "O", "O", "O", "O", "O", "O", "O", "O", "O", "O", "O", "O", "O", "O", "O", "O", "O", "O", "O", "O", "O", "O", "O", "Ti", "Ti", "Ti", "Ti", "Ti", "Ti", "Ti", "Ti", "Ti", "Ti", "Ti", "Ti", "Ti", "Pb", "Pb", "Pb", "Pb", "Pb", "Pb", "Pb", "Pb", "Pb", "Pb", "Pb", "Pb", "Pb"], "cell": [[5.524, 0.0, 0.0], [0.0, 5.524, 0.0], [0.0, -0.002184, 47.984212]], "positions": [[1.141928, 1.720573, 47.87834], [1.069618, 1.689162, 7.64146], [1.070975, 1.683476, 15.69557], [3.831618, 1.072838, 8.51775], [3.818314, 1.070014, 16.585122], [1.706904, 4.402403, 47.885475], [1.692382, 4.451162, 7.64146], [1.680019, 4.448065, 15.722502], [4.454382, 3.834838, 8.51775], [4.443115, 3.842621, 16.609809], [0.492456, 0.180062, 2.06589], [0.550445, 0.196081, 10.099506], [0.531743, 0.233767, 18.165735], [2.281821, 2.905471, 2.024998], [2.211555, 2.958081, 10.099506], [2.204264, 2.924007, 18.163286], [1.080502, 1.663354, 4.499032], [1.069618, 1.689162, 12.557553], [0.954966, 1.809938, 20.617303], [3.791419, 1.026198, 3.627667], [3.831618, 1.072838, 11.681263], [3.846532, 1.124558, 19.752251], [1.674691, 4.420434, 4.478704], [1.692382, 4.451162, 12.557553], [1.760404, 4.548516, 20.372587], [4.47867, 3.792898, 3.626619], [4.454382, 3.834838, 11.681263], [4.412194, 3.888433, 19.807532], [4.957721, 5.317903, 6.073886], [4.973555, 5.327919, 14.139309], [3.32356, 2.557432, 6.066906], [3.312445, 2.565919, 14.139309], [3.130715, 2.761457, 22.257576], [0.008465, -0.047344, 0.079394], [0.0, 0.0, 8.079605], [-0.010283, 0.010755, 16.151878], [2.762, 2.762, 8.079605], [2.755817, 2.760618, 16.150594], [-0.024086, -0.003484, 4.070869], [0.0, 0.0, 12.119408], [0.016603, 0.015774, 20.162063], [2.779656, 2.750793, 4.071165], [2.762, 2.762, 12.119408], [2.7069, 2.750535, 20.170113], [2.786103, 5.278232, 1.968335], [2.818303, 5.26834, 10.099506], [2.804474, 5.262788, 18.190259], [5.471086, 2.530606, 1.969786], [5.467697, 2.50634, 10.099506], [5.437768, 2.535775, 18.214889], [2.691621, 0.250151, 6.053011], [2.705697, 0.25566, 14.139309], [0.065558, 3.016186, 6.059502], [0.056303, 3.01766, 14.139309], [-0.017889, 2.918055, 22.429706], [1.280277, 1.44356, 23.99053], [1.275947, 1.485213, 32.126035], [1.289585, 1.518945, 40.019182], [4.078378, 1.263754, 24.308963], [4.037947, 1.275106, 32.131253], [4.090297, 1.374274, 40.08083], [3.887945, 1.239574, 0.405939], [1.449761, 4.144331, 24.054302], [1.486053, 4.247213, 32.126035], [1.471913, 4.283943, 40.016275], [4.252322, 4.005387, 24.361596], [4.248053, 4.037106, 32.131253], [4.202345, 4.139426, 40.07824], [4.306957, 3.918772, 0.421944], [0.151662, -0.073323, 26.18531], [0.004009, -0.001008, 34.11059], [0.090262, 0.092865, 42.031893], [2.646684, 2.651188, 26.187598], [2.757991, 2.760992, 34.11059], [2.679152, 2.866153, 42.026588], [1.449935, 1.273179, 28.232799], [1.486053, 1.27477, 36.095145], [1.36542, 1.475715, 44.089419], [4.165608, 1.331526, 28.116681], [4.248053, 1.484877, 36.089927], [4.180771, 1.475766, 43.923676], [1.341311, 4.039154, 28.220968], [1.275947, 4.03677, 36.095145], [1.405577, 4.237154, 44.100753], [4.143084, 4.097518, 28.104915], [4.037947, 4.246877, 36.089927], [4.123007, 4.233407, 43.932462], [5.286604, -0.186395, 22.268874], [5.48542, -0.066521, 30.151472], [5.519991, -0.001344, 38.074482], [5.374142, 0.109451, 45.977549], [2.814864, 2.70091, 30.151008], [2.766009, 2.760656, 38.074482], [2.938251, 2.843878, 46.009449], [-0.007386, 0.101576, 24.183525], [0.0, -0.00084, 32.128644], [0.00929, -0.073693, 40.03939], [2.805053, 2.863052, 24.179458], [2.762, 2.76116, 32.128644], [2.757382, 2.685327, 40.070039], [2.700045, 2.716665, 0.164749], [0.027522, 0.09391, 28.162383], [0.0, -0.001176, 36.092536], [-0.014375, -0.078582, 43.988754], [2.762348, 2.854622, 28.161029], [2.762, 2.760824, 36.092536], [2.784373, 2.675338, 44.068916], [2.779947, 0.184958, 26.227031], [2.761705, -0.001008, 34.11059], [2.749383, -0.190387, 42.018499], [0.027639, 2.946821, 26.212455], [0.000295, 2.760992, 34.11059], [0.022284, 2.585807, 42.016544], [2.745241, 0.08747, 22.299792], [2.785328, 0.128132, 30.16196], [2.762295, -0.001344, 38.074482], [2.74011, -0.159417, 45.94202], [5.516143, 2.891928, 30.162657], [5.523705, 2.760656, 38.074482], [5.525974, 2.633783, 45.928547]]}}, "run_times": ["r²SCAN relaxation of a strained layer in the DFT code, 4 runs (20 atoms): 33 to 89 s each on 16 vCPUs (AMD EPYC, Intel Xeon).", "r²SCAN bands and permittivity of a strained layer in the DFT code, 2 runs (20 atoms): 65 to 157 s each on 16 vCPUs (AMD EPYC, Intel Xeon).", "r²SCAN, HSE06, dielectric-dependent hybrid and spin–orbit levels of a strained layer in the DFT code, 2 runs (20 atoms): 142 to 189 s each on 16 vCPUs (AMD EPYC).", "r²SCAN relaxation of the superlattice (120 atoms): 700 s on 16 vCPUs (Intel Xeon)."]}